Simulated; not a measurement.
{"formula": "Ba4SnP4", "space_group": "P4_2/nmc", "property": "spin–orbit splittings at the band edges", "method": {"name": "r²SCAN with spin–orbit coupling", "program": "dft", "known_error": "In our tests on 11 semiconductors with no atom heavier than tellurium, r²SCAN's split-off energies were typically 5% under the measured ones (in Carrier and Wei, arXiv:cond-mat/0403409), while its gaps are usually too narrow, and its spin splittings have had only one test against measurement (Sakano et al., arXiv:1205.3005)."}, "notes": ["The bands, and so the gap, were made self-consistent with spin–orbit coupling, with no atom moved.", "The crystal has an inversion, which with time reversal keeps every level twofold, so no band's spins are split.", "Coordinates of k are in the reciprocal axes of the conventional cell."], "caution": "The crystal's structure or ground state is in some doubt; see the notes after the results.", "structure": {"origin_choice": 2, "cell": {"a": 9.259, "c": 6.888}, "sites": [["Ba", "8g", 0.25, 0.021, 0.5767], ["Sn", "2a", 0.75, 0.25, 0.75], ["P", "8g", 0.25, 0.5231, 0.0434]], "relaxed_in": "r²SCAN+rVV10", "starting_structure": "a calculated one from the Alexandria database"}, "values": {"r²SCAN_gap_without_the_coupling_eV": 0.67, "r²SCAN_gap_with_the_coupling_eV": 0.65, "valence_top_at": "Γ", "conduction_bottom_at": "near k = (0, 0, 0.12)", "valence_spin_splitting_meV": 0, "valence_spin_splitting_coefficient_α_eV_Å": 0, "conduction_spin_splitting_meV": 0, "conduction_spin_splitting_coefficient_α_eV_Å": 0}, "ground_state": {"method": "r²SCAN+rVV10", "program": "dft", "energy_above_hull_meV_per_atom": 32, "magnetic_order": "none"}, "notes_on_the_results": {"notes": ["Without the coupling, neither edge is a threefold level that lies clear of the other bands, so no split-off energy is given.", "The remaining notes are on the crystal's structure and ground state.", "At its size, the gap in r²SCAN+rVV10 is typically 20 to 40% too narrow, by our tests, and can be under half the real one."]}, "run_times": {"this_property": ["r²SCAN single point, 2 runs (18 atoms): 15 s (16 k-points) and 24 s (72 k-points) on 4 vCPUs (AMD EPYC).", "r²SCAN single point with band energies (18 atoms, 54 k-points, bands at 43 k-points): 19 s on 16 vCPUs (AMD EPYC).", "r²SCAN single point with band energies (18 atoms, 54 k-points, bands at 3 k-points): 21 s on 4 vCPUs (AMD EPYC).", "r²SCAN+SOC single point with band energies (18 atoms, 24 k-points, with a search for the band edges over many further k-points): 31 s on 16 vCPUs (AMD EPYC).", "Together these used 17 vCPU-minutes."]}}